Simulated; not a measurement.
{"formula": "Ba2GdInSe5", "space_group": "Cmc2_1", "property": "the band gap in LAK, TASK, mTASK or HLE17, semilocal stand-ins for a hybrid", "method": {"name": "a meta-GGA made for gaps, starting from the crystal as relaxed in r²SCAN+rVV10", "program": "VASP 6.6.1", "settings": {"functional": "LAK"}, "run_in": "LAK", "in_general": "Each meta-GGA is self-consistent on the ground state's structure and magnetic order, without spin–orbit coupling. Against measured gaps, our mean signed errors for s–p semiconductors and for insulators over 4.5 eV were: TASK +0.1 and −0.5 eV, mTASK +0.4 and +0.5, LAK −0.2 and −2.4, HLE17 −0.3 and −1.7, and r²SCAN −0.6 and −2.5. All were low for oxides with empty d shells, and TASK averaged −0.7 in oxides and fluorides. VASP gives the levels, and our own scripts find the band edges. Any check in GPAW calls Libxc through a wrapper of our own for LAK and HLE17, and makes some of its PAW files afresh.", "caveats": ["In an insulator, potentials of this kind put the f levels of Gd too near the Fermi level. So a real gap that involves them usually comes out too small, and is often missing where the shell holds electrons."]}, "notes": ["In an insulator, potentials of this kind put the f levels of Gd too near the Fermi level. So a real gap that involves them usually comes out too small, and is often missing where the shell holds electrons."], "values": {"band_gap_in_LAK_in_eV": 1.91, "excess_of_the_least_direct_gap_over_the_band_gap_in_LAK_in_eV": 0}, "structure": {"cell": {"a": 4.289, "b": 18.856, "c": 13.31}, "sites": [["Ba", "4a", 0, 0.1169, 0], ["Ba", "4a", 0, 0.1318, 0.3677], ["Gd", "4a", 0, 0.2106, 0.6645], ["In", "4a", 0, 0.4483, 0.2447], ["Se", "4a", 0, 0.049, 0.6316], ["Se", "4a", 0, 0.291, 0.0228], ["Se", "4a", 0, 0.3136, 0.3144], ["Se", "4a", 0, 0.3576, 0.6813], ["Se", "4a", 0, 0.4949, 0.9164]], "relaxed_in": "r²SCAN+rVV10", "starting_structure": "a measured one from the Crystallography Open Database"}, "notes_on_the_results": {"notes": ["Band gap in LAK, by VASP, on the structure and in the magnetic order that r²SCAN+rVV10 gave: 1.91 eV, direct. That is in the zone of the magnetic cell, which is twice as large as the crystal's primitive cell and folds its bands.", "Band gap in r²SCAN+rVV10 itself, by our DFT code in the ground state: 1.55 eV, direct.", "Moments within atomic spheres in LAK: Gd 7.00 μB (r²SCAN+rVV10 has 6.98)."]}, "run_times": {"this_calculation": ["VASP, LAK ground state and band-edge search, including its r²SCAN start (36 atoms, 12 k-points, spin-polarised): 3.2 h on 60 vCPUs (AMD EPYC)."]}}